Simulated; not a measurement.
{"formula": "CsTi3Bi5", "space_group": "P6/mmm", "property": "the elastic constants, and the bulk, shear and Young's moduli", "method": {"name": "small strains, starting from the crystal as relaxed in optB86b-vdW", "program": "VASP 6.6.1", "run_in": "optB86b-vdW", "as_run": ["VASP strained the relaxed crystal, in optB86b-vdW."], "by_quantity": ["bulk modulus: optB86b-vdW, Hill's mean"], "in_general": "The cell is strained slightly along each independent direction, its atoms are relaxed, and the elastic constants are read from the stresses, in the ground state's own method and magnetic order. The moduli are Hill's means for a dense polycrystal at 0 K. They say how a perfect crystal gives at first, and nothing of when it yields or breaks. Our DFT code, VASP or ABINIT gives the forces and stresses, and our own scripts fit the constants to them. Outside our DFT code they also relax the atoms, and they correct VASP's stress for its cutoff."}, "notes": ["VASP strained the relaxed crystal, in optB86b-vdW."], "caution": "Some of these results are doubtful; see the notes after them.", "structure": {"cell": {"a": 5.781, "c": 9.365}, "sites": [["Cs", "1a", 0, 0, 0], ["Ti", "3g", 0.5, 0, 0.5], ["Bi", "1b", 0, 0, 0.5], ["Bi", "4h", "1/3", "2/3", 0.2396]], "relaxed_in": "optB86b-vdW", "starting_structure": "a calculated one from the Open Quantum Materials Database"}, "values": {"bulk_modulus_in_GPa": 31, "shear_modulus_in_GPa": 17, "Young's_modulus_in_GPa": 44}, "notes_on_the_results": {"notes": ["Elastic constants in GPa (atoms relaxed under strains of about 2%, x along a and y in the plane of a and b): C₁₁ = 88.0, C₁₂ = 37.2, C₁₃ = 14.8, C₃₃ = 26.0, C₄₄ = 12.7.", "A polycrystal, by Hill's mean: bulk modulus 30.6 GPa, shear modulus 17.5 GPa, Young's modulus 44.1 GPa, Poisson's ratio 0.26. The crystal is so anisotropic that the mean is only a rough guide, since Reuss's and Voigt's bounds put the bulk modulus between 23.9 and 37.3 GPa."]}, "run_times": {"this_calculation": ["The learned potential PET-OMat, finite-difference Hessian to precondition DFT's relaxation, 4 runs (9 atoms): 7 to 8 s each on 4 vCPUs (Intel Xeon), summing to 29 s.", "VASP, optB86b-vdW relaxation in a fixed cell for the elastic constants, 4 runs (9 atoms, 600 k-points, 3 steps): 12 to 39 min each on 16 vCPUs, summing to 98 min.", "Together these used 26 vCPU-hours."]}}